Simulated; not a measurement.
{"formula": "Sr5Ca4", "space_group": "I4/mmm", "property": "relaxed structure and formation energy", "method": {"name": "r²SCAN", "program": "dft", "known_error": "On alloys and other crystals with few anions or none in our tests, it missed measured formation enthalpies by 0.05 eV per atom and volumes by 1.5% on average. Its competing phases and elements may have used any of our builds. Put on one zero, their energies agreed within 0.13 meV per atom in nine of ten, but about one magnetic run in fifty ended in another state."}, "notes": ["A learned potential took the relaxation's first steps, and DFT finished it. No distortion of lower symmetry was looked for, except any that an order of spins or orbitals brings, so the crystal may be unstable against one.", "The hull is built from a list of measured and predicted phases of these elements, in the same method. Most of those were relaxed by a learned potential and then loosely by DFT, which in a few left the potential's cell as it was.", "The states at the Fermi level are averaged over about 0.1 eV.", "A label such as Sr1 counts that element's sites, in the structure's order.", "The formation energy is relative to fcc Sr (ferromagnetic in r²SCAN, unlike the real metal; the moments lower that metal by about 8 meV per Sr atom) and fcc Ca.", "Our list of phases has no other structure of this formula, so none was compared."], "caution": "Some of these results are doubtful; see the notes after them.", "values": {"formation_energy_eV_per_atom": 0.018, "energy_above_hull_meV_per_atom": 27, "cohesive_energy_eV_per_atom": 1.9, "band_gap_eV": 0.0, "states_at_fermi_level_per_eV_per_atom": 1.01, "unenhanced_sommerfeld_coefficient_mJ_per_K2_per_mol_of_atoms": 2.38, "density_g_per_cm3": 2.19, "volume_Å3_per_atom": 50.34, "magnetic_order": "ferromagnetic", "kind_of_order_is_decided_in_this_method": false, "net_moment_μB_per_formula_unit": 1.43, "dimensions_of_bonding": 3, "is_polar": false, "nearest_neighbours_Å": {"Ca–Ca": 3.92, "Sr–Sr": 4.09}, "neighbours": {"Sr1": "8 Sr at 4.18 Å and 4 Ca at 4.25 Å [cuboctahedron]", "Sr2": "6 Sr (2 at 4.09, 2 at 4.18 and 2 at 4.20 Å) and 6 Ca (2 at 4.11 and 4 at 4.20 Å) [cuboctahedron]", "Ca": "5 Ca (1 at 3.92 and 4 at 4.04 Å) and 7 Sr (2 at 4.11, 4 at 4.20 and 1 at 4.25 Å) [cuboctahedron]"}, "lowest_mixture_of_other_formulas": [{"formula": "Sr2Ca", "space_group": "P-3m1", "share_of_atoms": 0.833, "formation_energy_eV_per_atom": -0.01, "structure_is_from": "our own calculations"}, {"formula": "Ca", "share_of_atoms": 0.167}], "energy_above_that_mixture_meV_per_atom": 27}, "structure": {"cell": {"a": 12.41, "c": 5.884}, "sites": [["Sr", "2a", 0, 0, 0], ["Sr", "8h", 0.3309, 0.3309, 0], ["Ca", "8i", 0.3421, 0, 0]], "relaxed_in": "r²SCAN", "before_relaxation": {"source": "a calculated one from the Alexandria database", "space_group": "I4/mmm", "cell": {"a": 12.286, "c": 5.817}, "sites": [["Sr", "2a", 0, 0, 0], ["Sr", "8h", 0.3311, 0.3311, 0], ["Ca", "8i", 0.3417, 0, 0]]}}, "notes_on_the_results": {"notes": ["The relaxed crystal is itself among the listed phases, one from Alexandria.", "The magnetic order is undecided, since the lowest states are too close to rank with confidence. DFT often gives a metal weak moments that the real one lacks, so this one's may not be real."]}, "run_times": {"relaxation_and_ground_state": ["The learned potential PET-MAD, first guess at the structure, which DFT may not use (9 atoms): 10 s on 4 vCPUs (AMD EPYC).", "r²SCAN single point, 8 runs (9 atoms): from 12 s (81 k-points, light settings) to 61 s (81 k-points, spin-polarised, light settings) on 4 vCPUs (AMD EPYC), summing to 4.2 min.", "r²SCAN single point, 2 runs (18 atoms, 48 k-points, spin-polarised, light settings): 12 to 22 s each on 16 vCPUs (AMD EPYC).", "r²SCAN relaxation, 4 runs (9 atoms): from 10 s (192 k-points, 2 steps) to 33 s (81 k-points, spin-polarised, 5 steps) on 16 vCPUs (AMD EPYC), summing to 93 s.", "r²SCAN single point with band energies (9 atoms, 192 k-points, bands at 82 k-points, spin-polarised): 36 s on 16 vCPUs (AMD EPYC).", "Together these used 61 vCPU-minutes."]}}